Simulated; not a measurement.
{"formula": "CuAg5", "space_group": "P4/mmm", "property": "electric field gradients and quadrupole couplings", "method": {"name": "r²SCAN", "program": "dft", "known_error": "In our tests on 74 crystals, 83 quadrupole couplings of various elements lay typically 10% from the measured ones, and within 25% four times in five, though small ones can be far off."}, "notes": ["The gradients are for atoms at rest. Vzz is the tensor's principal value of largest size. A coupling is the size of eQVzz/h, for the isotope's tabulated quadrupole moment Q (Stone, IAEA, INDC(NDS)-0833, 2021). A site's number counts its element's sites in the structure's order."], "caution": "Some of these results are doubtful; see the notes after them.", "values": {"sites": {"Cu": {"Vzz_1e21_V_per_m2": -0.16, "asymmetry": 0.0, "Vzz_axis": "along c", "isotope": "63Cu", "quadrupole_coupling_size_MHz": 0.827, "highest_NQR_line_MHz": 0.413}, "Ag1": {"Vzz_1e21_V_per_m2": null}, "Ag2": {"Vzz_1e21_V_per_m2": null}, "Ag3": {"Vzz_1e21_V_per_m2": 0.39, "asymmetry": 0.0}}}, "structure": {"cell": {"a": 2.873, "c": 11.868}, "sites": [["Cu", "1a", 0, 0, 0], ["Ag", "1d", 0.5, 0.5, 0.5], ["Ag", "2g", 0, 0, 0.3243], ["Ag", "2h", 0.5, 0.5, 0.1481]], "relaxed_in": "r²SCAN", "starting_structure": "a calculated one from the Open Quantum Materials Database"}, "ground_state": {"method": "r²SCAN", "program": "dft", "energy_above_hull_meV_per_atom": 44, "magnetic_order": "none"}, "notes_on_the_results": {"notes": ["In 10²¹ V/m², Vzz comes out as −0.09 (asymmetry 0.00) at Ag1 and −0.21 (asymmetry 0.00) at Ag2. That isn't given as a value, since it changes much with the k-points.", "At Cu, a coarser mesh of k-points changes the gradient by 13%.", "By Löwdin's projections, Cu's d orbitals hold 9.84 electrons, and dxy + dx²−y² − (dxz + dyz)/2 − dz² is 0.00, with z along the axis of Vzz. These counts move charge from anions to cations, so they compare only between sites with like neighbours, and to about 0.03 electron. A positive imbalance makes Vzz more positive, but uneven p orbitals, which aren't counted, often outweigh it.", "At Ag3, a coarser mesh of k-points may change the gradient by up to a quarter, or by 0.04 × 10²¹ V/m² where it is small."]}, "run_times": {"this_property": ["r²SCAN single point with electric field gradients (6 atoms, 3,920 k-points): 13 s on 16 vCPUs (AMD EPYC).", "r²SCAN single point with electric field gradients (6 atoms, 1,936 k-points): 24 s on 4 vCPUs (AMD EPYC).", "r²SCAN single point (6 atoms, 864 k-points): 21 s on 4 vCPUs (AMD EPYC).", "Together these used 6.5 vCPU-minutes."]}}